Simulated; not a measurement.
{"formula": "UAs2", "space_group": "P4/nmm", "property": "formation and cohesive energy", "units": {"formation energy": "eV per atom", "cohesive energy": "eV per atom"}, "notes": ["The measured volume is a single paper's, mostly at room temperature, and other papers' can differ from it by 1 or 2%.", "These energies are for 0 K, without zero-point motion, and without spin–orbit coupling unless their method names it.", "The starting structure is a measured one from the Crystallography Open Database, with 6 atoms in the primitive cell.", "Each ground state has the lowest of a few collinear magnetic orders, which needn't be the real crystal's.", "A method without structure_from relaxed the crystal itself. Its time sums all of its runs on this crystal, with any search of magnetic orders. A method with structure_from starts from that ground state, whose runs its time leaves out, and so does one with relaxed_again_from, which then relaxes the crystal by its own method. Runs on elements and free atoms, which many crystals share, are mostly left out too. Machines differ, so like runs' times can differ severalfold. K-points are counted before symmetry."], "calculated": {"learned potentials": [{"method": "MACE-MPA-0 (a learned potential that was trained on PBE), at its own relaxed structure and not DFT's", "program": "UPET 0.3.1; MACE 0.3.16; ASE 3.30", "values": {"formation energy": -0.651}, "vCPU_hours": 0.21, "longest_run": "The learned potentials MACE-MPA-0, PET-MAD, PET-OMat and PET-OMATPES, relaxation in each (2 atoms): 41 s on 4 vCPUs (AMD EPYC)", "time_is_shared_with": ["PET-OMATPES", "PET-OMat"]}, {"method": "PET-OMat (a learned potential that was trained on PBE), at its own relaxed structure and not DFT's", "program": "UPET 0.3.1; MACE 0.3.16; ASE 3.30", "values": {"formation energy": -0.664}, "vCPU_hours": 0.21, "longest_run": "The learned potentials MACE-MPA-0, PET-MAD, PET-OMat and PET-OMATPES, relaxation in each (2 atoms): 41 s on 4 vCPUs (AMD EPYC)", "time_is_shared_with": ["PET-OMATPES", "MACE-MPA-0"]}, {"method": "PET-OMATPES (a learned potential that was trained on r²SCAN), at its own relaxed structure and not DFT's", "program": "UPET 0.3.1; MACE 0.3.16; ASE 3.30", "values": {"formation energy": -0.875}, "vCPU_hours": 0.21, "longest_run": "The learned potentials MACE-MPA-0, PET-MAD, PET-OMat and PET-OMATPES, relaxation in each (2 atoms): 41 s on 4 vCPUs (AMD EPYC)", "time_is_shared_with": ["PET-OMat", "MACE-MPA-0"]}], "the local density approximation": [{"method": "LDA", "program": "our DFT code", "notes": ["Its PAW files were made for PBE, and in tests two programs' LDA formation energies typically differed by 0.01 eV per atom, and by 0.02 in oxides."], "values": {"formation energy": -0.59}, "volume_above_measured_percent": -6.6, "magnetic_order": "antiferromagnetic", "vCPU_hours": 0.61, "longest_run": "Our DFT code, LDA single point (12 atoms, 392 k-points, spin-polarised): 1.7 min on 4 vCPUs (AMD EPYC)"}], "GGAs": [{"method": "AM05", "program": "VASP 6.6.1", "values": {"formation energy": -0.602}, "volume_above_measured_percent": -5.4, "magnetic_order": "antiferromagnetic"}, {"method": "BLYP", "program": "our DFT code", "values": {"formation energy": -0.643}, "volume_above_measured_percent": 9.5, "magnetic_order": "antiferromagnetic", "vCPU_hours": 2.7, "longest_run": "Our DFT code, BLYP single point (24 atoms, 90 k-points, spin-polarised, light settings): 2.4 min on 16 vCPUs (Intel Xeon)"}, {"method": "PBE", "program": "VASP 6.6.1", "values": {"formation energy": -0.666}, "volume_above_measured_percent": 0.1, "magnetic_order": "antiferromagnetic, undecided"}, {"method": "PBE", "program": "our DFT code", "values": {"formation energy": -0.662}, "volume_above_measured_percent": 0.2, "magnetic_order": "antiferromagnetic", "vCPU_hours": 0.84, "longest_run": "Our DFT code, PBE relaxation (6 atoms, 648 k-points, spin-polarised, 5 steps): 45 s on 16 vCPUs (Intel Xeon)"}, {"method": "PBEsol", "program": "our DFT code", "values": {"formation energy": -0.617}, "volume_above_measured_percent": -4.5, "magnetic_order": "antiferromagnetic", "vCPU_hours": 0.9, "longest_run": "Our DFT code, PBEsol relaxation (12 atoms, 392 k-points, spin-polarised, 5 steps): 46 s on 16 vCPUs (AMD EPYC)"}, {"method": "PBEsol", "program": "VASP 6.6.1", "values": {"formation energy": -0.62}, "volume_above_measured_percent": -4.7, "magnetic_order": "antiferromagnetic"}, {"method": "revPBE", "program": "our DFT code", "values": {"formation energy": -0.626}, "volume_above_measured_percent": 1.9, "magnetic_order": "antiferromagnetic", "vCPU_hours": 1.5, "longest_run": "Our DFT code, revPBE relaxation (12 atoms, 160 k-points, spin-polarised, 6 steps): 1.8 min on 16 vCPUs (AMD EPYC)"}, {"method": "RPBE", "program": "our DFT code", "values": {"formation energy": -0.617}, "volume_above_measured_percent": 2.6, "magnetic_order": "antiferromagnetic", "vCPU_hours": 1.4, "longest_run": "Our DFT code, RPBE relaxation (12 atoms, 160 k-points, spin-polarised, 5 steps): 92 s on 16 vCPUs (Intel Xeon)"}], "GGAs with dispersion forces": [{"method": "BEEF-vdW", "program": "VASP 6.6.1", "values": {"formation energy": -0.69}, "volume_above_measured_percent": 4.5, "magnetic_order": "antiferromagnetic"}, {"method": "optB86b-vdW", "program": "VASP 6.6.1", "values": {"formation energy": -0.674}, "volume_above_measured_percent": -1.6, "magnetic_order": "antiferromagnetic, undecided"}, {"method": "optB88-vdW", "program": "VASP 6.6.1", "values": {"formation energy": -0.706}, "volume_above_measured_percent": 1.4, "magnetic_order": "antiferromagnetic, undecided"}, {"method": "PBE+D3", "program": "our DFT code", "values": {"formation energy": -0.651}, "volume_above_measured_percent": -3.9, "magnetic_order": "antiferromagnetic, undecided", "vCPU_hours": 1.5, "longest_run": "Our DFT code, PBE+D3 relaxation (12 atoms, 160 k-points, spin-polarised, 6 steps): 89 s on 16 vCPUs (Intel Xeon)"}, {"method": "rev-vdW-DF2", "program": "VASP 6.6.1", "values": {"formation energy": -0.666}, "volume_above_measured_percent": -1.0, "magnetic_order": "antiferromagnetic, undecided"}, {"method": "revPBE+D3", "program": "our DFT code", "values": {"formation energy": -0.657}, "volume_above_measured_percent": -5.9, "magnetic_order": "antiferromagnetic, undecided", "vCPU_hours": 2.2, "longest_run": "Our DFT code, revPBE+D3 relaxation (12 atoms, 160 k-points, spin-polarised, 6 steps): 2.8 min on 16 vCPUs (Intel Xeon)"}, {"method": "rVV10", "program": "VASP 6.6.1", "values": {"formation energy": -0.707}, "volume_above_measured_percent": 5.9, "magnetic_order": "antiferromagnetic"}, {"method": "vdW-DF-cx", "program": "VASP 6.6.1", "values": {"formation energy": -0.657}, "volume_above_measured_percent": -3.4, "magnetic_order": "antiferromagnetic"}, {"method": "vdW-DF2", "program": "VASP 6.6.1", "values": {"formation energy": -0.777}, "volume_above_measured_percent": 16.6, "magnetic_order": "antiferromagnetic"}, {"method": "vdW-DF3-opt2", "program": "VASP 6.6.1", "values": {"formation energy": -0.662}, "volume_above_measured_percent": -1.4, "magnetic_order": "antiferromagnetic, undecided"}, {"method": "BEEF-vdW, with its ensemble's spread", "program": "VASP 6.6.1", "relaxed_again_from": "r²SCAN", "magnetic_order_of_its_ground_state": "antiferromagnetic", "uncertainty_of_the_calculation": {"formation energy": 0.18}, "values": {"formation energy": -0.69}}], "meta-GGAs": [{"method": "LAK", "program": "VASP 6.6.1", "values": {"formation energy": -0.863}, "volume_above_measured_percent": 10.1, "magnetic_order": "antiferromagnetic", "notes_on_the_results": {"notes": ["Its formation energy is from distorted γ-U (space group Fmmm, antiferromagnetic in LAK, unlike the real metal; LAK puts this form 40 meV per atom lower than α-U) and grey As (space group R-3m)."]}}, {"method": "MS2", "program": "VASP 6.6.1", "notes": ["In our tests on magnetic metals, MS2's runs in VASP on one structure settled in states up to 0.17 eV per atom apart."], "values": {"formation energy": -0.611}, "volume_above_measured_percent": -3.0, "magnetic_order": "ferromagnetic, undecided"}, {"method": "r²SCAN", "program": "our DFT code", "values": {"formation energy": -0.888, "cohesive energy": 4.62}, "volume_above_measured_percent": 3.6, "magnetic_order": "antiferromagnetic", "vCPU_hours": 14, "longest_run": "Our DFT code, r²SCAN relaxation (12 atoms, 168 k-points, spin-polarised, 12 steps): 26 min on 16 vCPUs (AMD EPYC)", "notes_on_the_results": {"notes": ["Its formation energy is from α-U (space group Cmcm) and black As (space group Cmce, not its usual form)."]}}, {"method": "r²SCAN", "program": "VASP 6.6.1", "values": {"formation energy": -0.904, "cohesive energy": 4.66}, "volume_above_measured_percent": 3.2, "magnetic_order": "antiferromagnetic", "notes_on_the_results": {"notes": ["Its formation energy is from α-U (space group Cmcm) and black As (space group Cmce, not its usual form)."]}}, {"method": "r²SCAN+D3", "program": "our DFT code", "values": {"formation energy": -0.884}, "volume_above_measured_percent": 1.4, "magnetic_order": "antiferromagnetic", "vCPU_hours": 9.6, "longest_run": "Our DFT code, r²SCAN+D3 relaxation (12 atoms, 168 k-points, spin-polarised, 10 steps): 8.2 min on 16 vCPUs (Intel Xeon)"}, {"method": "r²SCAN+D4", "program": "our DFT code", "values": {"formation energy": -0.894}, "volume_above_measured_percent": 2.2, "magnetic_order": "antiferromagnetic", "vCPU_hours": 7.2, "longest_run": "Our DFT code, r²SCAN+D4 relaxation (12 atoms, 168 k-points, spin-polarised, 8 steps): 7.5 min on 16 vCPUs (Intel Xeon)"}, {"method": "r²SCAN+rVV10", "program": "our DFT code", "values": {"formation energy": -0.875, "cohesive energy": 4.92}, "volume_above_measured_percent": 2.0, "magnetic_order": "antiferromagnetic", "vCPU_hours": 13, "longest_run": "Our DFT code, r²SCAN+rVV10 relaxation (12 atoms, 168 k-points, spin-polarised, 10 steps): 15 min on 16 vCPUs (Intel Xeon)"}, {"method": "SCAN", "program": "VASP 6.6.1", "notes": ["In our first four compounds of uranium, SCAN in VASP lay unusually far from r²SCAN, by 0.6 to 0.9 eV per U and 3 to 5% in volume. We haven't checked whether that comes from the functional or from its PAW file, which was made for PBE."], "values": {"formation energy": -0.628}, "volume_above_measured_percent": -2.4, "magnetic_order": "antiferromagnetic"}, {"method": "r²SCAN+rVV10, corrected for spin–orbit coupling", "program": "our DFT code", "structure_from": "r²SCAN+rVV10", "spin_orbit_shift_from": {"formation energy": "r²SCAN+rVV10+SOC in our DFT code"}, "values": {"formation energy": -0.899}, "vCPU_hours": 2.8, "longest_run": "Our DFT code, r²SCAN+rVV10+SOC single point with density of states (12 atoms, 72 k-points, 576-point k-mesh for the density of states): 10 min on 16 vCPUs (Intel Xeon)"}, {"method": "r²SCAN, corrected for spin–orbit coupling", "program": "our DFT code", "structure_from": "r²SCAN", "spin_orbit_shift_from": {"formation energy": "r²SCAN+SOC in our DFT code"}, "values": {"formation energy": -0.909}, "vCPU_hours": 2.4, "longest_run": "Our DFT code, r²SCAN+SOC single point with density of states (12 atoms, 72 k-points, 576-point k-mesh for the density of states): 9.0 min on 16 vCPUs (AMD EPYC)", "notes_on_the_results": {"notes": ["Its formation energy is from α-U (space group Cmcm) and black As (space group Cmce, not its usual form)."]}}], "hybrid functionals": [{"method": "B3LYP", "program": "our DFT code", "notes": ["Elemental U has several states of the f electrons in B3LYP, and we haven't checked that the lowest is found. So a formation energy is less sure than usual."], "values": {"formation energy": -1.063}, "volume_above_measured_percent": 12.3, "magnetic_order": "antiferromagnetic", "vCPU_hours": 136, "longest_run": "Our DFT code, B3LYP relaxation (12 atoms, 64 k-points, spin-polarised, 11 steps): 4.2 h on 16 vCPUs (AMD EPYC)"}, {"method": "HSE06", "program": "our DFT code", "notes": ["Elemental U has several states of the f electrons in HSE06, and we haven't checked that the lowest is found. So a formation energy is less sure than usual."], "values": {"formation energy": -1.074}, "volume_above_measured_percent": 4.1, "magnetic_order": "antiferromagnetic", "vCPU_hours": 80, "longest_run": "Our DFT code, HSE06 relaxation (12 atoms, 64 k-points, spin-polarised, 7 steps): 1.9 h on 16 vCPUs (Intel Xeon)"}, {"method": "HSE06+D3", "program": "our DFT code", "notes": ["Elemental U has several states of the f electrons in HSE06+D3, and we haven't checked that the lowest is found. So a formation energy is less sure than usual."], "values": {"formation energy": -0.989}, "volume_above_measured_percent": -1.6, "magnetic_order": "antiferromagnetic, undecided", "vCPU_hours": 141, "longest_run": "Our DFT code, HSE06+D3 relaxation (12 atoms, 64 k-points, spin-polarised, 9 steps): 4.4 h on 16 vCPUs (Intel Xeon)"}, {"method": "HSEsol", "program": "our DFT code", "notes": ["Elemental U has several states of the f electrons in HSEsol, and we haven't checked that the lowest is found. So a formation energy is less sure than usual."], "values": {"formation energy": -1.018}, "volume_above_measured_percent": 0.9, "magnetic_order": "antiferromagnetic", "vCPU_hours": 77, "longest_run": "Our DFT code, HSEsol relaxation (12 atoms, 64 k-points, spin-polarised, 8 steps): 98 min on 16 vCPUs (AMD EPYC)"}, {"method": "PBE0", "program": "our DFT code", "notes": ["Elemental U has several states of the f electrons in PBE0, and we haven't checked that the lowest is found. So a formation energy is less sure than usual."], "values": {"formation energy": -1.11}, "volume_above_measured_percent": 4.2, "magnetic_order": "antiferromagnetic", "vCPU_hours": 82, "longest_run": "Our DFT code, PBE0 relaxation (12 atoms, 64 k-points, spin-polarised, 6 steps): 96 min on 16 vCPUs (AMD EPYC)"}, {"method": "r²SCAN0", "program": "our DFT code", "notes": ["Elemental U has several states of the f electrons in r²SCAN0, and we haven't checked that the lowest is found. So a formation energy is less sure than usual."], "values": {"formation energy": -1.34}, "volume_above_measured_percent": 6.3, "magnetic_order": "antiferromagnetic", "vCPU_hours": 121, "longest_run": "Our DFT code, r²SCAN0 relaxation (12 atoms, 64 k-points, spin-polarised, 10 steps): 4.3 h on 16 vCPUs (AMD EPYC)"}, {"method": "r²SCANh", "program": "our DFT code", "notes": ["Elemental U has several states of the f electrons in r²SCANh, and we haven't checked that the lowest is found. So a formation energy is less sure than usual."], "values": {"formation energy": -1.052}, "volume_above_measured_percent": 5.6, "magnetic_order": "antiferromagnetic", "vCPU_hours": 64, "longest_run": "Our DFT code, r²SCANh relaxation (12 atoms, 64 k-points, spin-polarised, 7 steps): 88 min on 16 vCPUs (Intel Xeon)"}, {"method": "HSE06, corrected for spin–orbit coupling", "program": "our DFT code", "structure_from": "HSE06", "spin_orbit_shift_from": {"formation energy": "r²SCAN+SOC in our DFT code"}, "notes": ["Elemental U has several states of the f electrons in HSE06, and we haven't checked that the lowest is found. So a formation energy is less sure than usual."], "values": {"formation energy": -1.092}, "vCPU_hours": 3.4, "longest_run": "Our DFT code, r²SCAN+SOC single point with density of states (12 atoms, 72 k-points, 576-point k-mesh for the density of states): 13 min on 16 vCPUs (Intel Xeon)"}]}, "without_a_value": [{"methods": ["r²SCAN in ABINIT"], "why": "Our set-up doesn't run it."}, {"methods": ["revTPSS in VASP", "the RPA on formation and cohesion, on r²SCAN in our DFT code"], "why": "It gave no result. It was stopped before it finished."}, {"methods": ["r²SCAN-L in VASP"], "why": "It gave no result. The electrons did not reach self-consistency."}, {"methods": ["OFR2 in VASP"], "why": "It gave no result. The electrons settled in another state when the bands were calculated."}, {"methods": ["AFQMC on cohesion, on r²SCAN in our DFT code"], "why": "Our set-up doesn't run it: This set-up of AFQMC has no energy for a free atom of U."}, {"methods": ["diffusion Monte Carlo on cohesion, on r²SCAN in our DFT code"], "why": "Our set-up doesn't run it: This tool has no energy for a free atom of U."}], "notes_on_the_results": {"notes_on_several_methods": [{"methods": ["LAK", "B3LYP", "HSE06", "PBE0", "r²SCAN0", "r²SCANh", "HSE06, corrected for spin–orbit coupling"], "note": "Its relaxed structure has space group P2_1/m."}]}}